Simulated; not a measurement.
{"material": "amorphous Ti₅₁Si₃₅Ta₁₄ oxide", "nominal_atomic_percent": {"O": 67.43, "Si": 11.4, "Ta": 4.56, "Ti": 16.61}, "how_its_cells_were_made": "The learned potential PET-MAD-S 1.6 cooled 6 melts of about 101 atoms (starting temperature 3500 to 4400 K) at 76 to 97 K/ps, with its pressure corrected to DFT's, to 45% of their starting temperature, and then to 300 K in a few ps. VASP, in r²SCAN+rVV10 without spin, then relaxed each glass's atoms and volume at 0 K. Springs kept the hot anions from pairing. So fast a quench leaves more disorder than a real glass has, and the composition may really crystallise or unmix.", "cell": "Number 3 of 6. One cell's values scatter about the glass's.", "atoms_in_the_cell": {"O": 66, "Si": 11, "Ta": 4, "Ti": 17}, "structure": {"method": "A learned potential's quench, last relaxed in r²SCAN+rVV10 by our DFT code.", "cubic_cell_side_angstrom": 11.011, "positions_angstrom": {"O": [[2.46, 4.74, 10.11], [5.88, 1.79, 10.31], [1.07, 6.75, 8.6], [4.51, 0.68, 1.52], [6.84, 10.58, 2.26], [11.01, 2.33, 2.1], [4.63, 9.58, 3.1], [3.35, 8.28, 9.45], [0.04, 4.71, 0.98], [3.12, 4.56, 7.52], [6.58, 3.07, 5.75], [4.49, 3.48, 1.02], [5.35, 9.38, 0.51], [1.57, 9.41, 7.71], [0.58, 10.88, 1.53], [1.34, 10.04, 10.22], [7.3, 4.01, 8.26], [10.87, 1.19, 10.21], [2.75, 8.67, 1.25], [7.8, 0.55, 6.43], [9.29, 10.0, 5.37], [8.85, 8.81, 2.62], [2.18, 6.39, 2.33], [10.03, 5.34, 9.71], [9.46, 5.29, 5.89], [7.96, 1.69, 3.94], [0.93, 7.27, 0.06], [10.82, 1.82, 4.73], [6.32, 9.42, 5.28], [2.23, 1.41, 0.33], [4.07, 0.08, 9.07], [8.66, 0.51, 0.42], [3.7, 2.63, 9.15], [7.12, 6.58, 8.94], [4.23, 6.41, 0.46], [0.81, 3.86, 6.5], [10.02, 8.61, 8.95], [4.73, 2.24, 3.75], [7.09, 4.65, 10.78], [0.06, 4.36, 3.72], [8.55, 1.59, 8.88], [4.41, 5.46, 3.02], [10.26, 7.59, 4.9], [2.58, 5.24, 5.13], [6.33, 7.27, 2.15], [8.82, 6.13, 1.36], [7.01, 2.32, 1.85], [9.14, 2.61, 6.25], [0.78, 10.29, 4.2], [8.48, 7.77, 6.8], [7.31, 9.5, 8.19], [4.26, 9.03, 6.89], [2.96, 2.61, 5.67], [0.35, 8.23, 2.48], [9.63, 0.12, 3.2], [2.21, 3.75, 2.05], [5.02, 4.91, 9.26], [2.42, 1.39, 3.3], [5.78, 1.62, 7.77], [3.81, 0.11, 5.19], [7.75, 6.79, 4.53], [8.01, 8.4, 10.7], [6.76, 4.55, 3.39], [4.91, 7.17, 4.72], [9.04, 2.97, 0.02], [2.73, 8.25, 4.59]], "Si": [[6.63, 5.1, 9.24], [5.29, 10.32, 1.84], [9.29, 1.53, 10.32], [1.5, 7.68, 1.55], [0.98, 0.35, 0.04], [4.84, 1.48, 9.06], [3.5, 1.56, 4.57], [2.39, 4.04, 6.2], [3.57, 4.23, 9.03], [9.0, 6.8, 5.58], [0.56, 3.83, 2.26]], "Ta": [[7.52, 2.32, 7.38], [10.36, 9.14, 3.83], [7.98, 7.75, 1.41], [4.38, 9.25, 4.98]], "Ti": [[3.17, 6.58, 4.11], [9.21, 0.94, 5.1], [6.24, 6.28, 3.69], [0.77, 8.6, 9.13], [8.21, 8.11, 8.82], [3.3, 9.63, 8.24], [7.69, 9.66, 6.38], [8.14, 0.76, 2.14], [6.24, 3.08, 0.47], [6.48, 2.89, 4.02], [9.33, 4.74, 0.19], [3.28, 2.0, 1.62], [0.5, 0.82, 3.12], [4.04, 8.18, 0.1], [0.85, 5.75, 9.98], [3.54, 5.13, 1.52], [10.43, 3.78, 5.38]]}}, "density": {"method": "The volume that VASP's r²SCAN+rVV10 gave after the learned potential's quench.", "known_error": "It was 4% from the measured density (root mean square) in 45 oxide glasses and dense films.", "g_per_cm3": 3.61}, "thermal_conductivity": {"method": "Calculated by the harmonic theory of Allen and Feldman, in r²SCAN+rVV10 without spin, by our plane-wave PAW DFT code. That relaxed the cell's atoms again at its volume, to 0.003 eV/Å, and found its force constants by perturbation theory, at 500 eV and Γ. They were interpolated to 4×4×4 wavevectors, with the long-ranged forces of the Born charges. A mode's diffusivity sums its couplings to the others by the heat flux, and we gave that sum's delta function a Gaussian's standard deviation of 1.3 meV, which is four spacings of the lower half of the modes. The modes have Bose–Einstein statistics, and the structure is frozen at every temperature. Anharmonicity, the long free paths of sound waves, any electrons' heat and a film's interfaces are left out.", "known_error": "It usually reads low, and it failed its check on films. For about 55 bulk oxide glasses at room temperature, it gave a median 0.8 of the measured value, and 0.65 to 1.1 for eight in ten. About a quarter of those were measured as diffusivities, which we multiplied by our own heat capacities. For 19 oxide and nitride films the median was 0.8 too, but that range was 0.5 to 1.6, and it predicted the changes between one laboratory's films no better than assuming none. In–Zn and In–Ga–Zn oxides read 0.45 to 0.75, and no oxide of Hf or Zr could be checked. Other temperatures are nearly unchecked, and the cold values can be much lower still, as Si₃N₄'s was at 100 K.", "at_300_k_w_per_m_k": 0.812, "along_x_y_and_z_at_300_k_w_per_m_k": [0.835, 0.846, 0.756], "by_temperature_w_per_m_k": {"100 K": 0.417, "150 K": 0.568, "200 K": 0.674, "250 K": 0.752, "300 K": 0.812, "400 K": 0.894, "500 K": 0.945, "600 K": 0.978}}, "dielectric_response": {"method": "Perturbation theory in r²SCAN+rVV10 by our DFT code, on a shifted 2×2×2 mesh, with the ions' part from the harmonic modes at Γ. One soft mode can dominate that part in a cell.", "known_error": "These weren't themselves checked against measurements. In 356 oxide cells both constants were a median 2% above those of a method in VASP, whose static constant erred by about 25% against measured oxides. That one was 1.6 to 1.8 times too high for five of nine films with much La or Zr, and only 0.4 to 0.6 of the four highest measured constants, those of Nb₂O₅, SrTa₂O₆, LaLuO₃ and a bismuth borate.", "electronic_dielectric_constant": 3.62, "static_dielectric_constant": 11.1, "mean_born_charges_e": {"O": -2.2, "Si": 4.0, "Ta": 6.24, "Ti": 4.47}}, "run_times": ["r²SCAN+rVV10 relaxation, perturbation theory with a field and Allen–Feldman sums in our DFT code (98 atoms): 468 s on 16 vCPUs (AMD EPYC)."]}